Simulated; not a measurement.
{"formula": "Rb2LiVCl6", "space_group": "C2/m", "property": "refractive index and optical absorption", "method": {"name": "r²SCAN+U by independent particles, moved to HSE06's gap, without excitons, local fields, phonons or spin–orbit coupling", "program": "dft", "known_error": "We have no test on magnets, and in our tests on 54 other crystals with direct gaps over 1.2 eV, it missed the refractive index measured below the gap by 3% on average."}, "notes": ["The onsets share the error of HSE06's gap. In our tests on 44 magnetic insulators of 3d metals, HSE06 missed the measured gap, mostly an edge of absorption, by 0.7 eV on average, and was usually too wide.", "Coordinates of k are in the reciprocal axes of the conventional cell.", "The remaining notes are on the crystal's structure and ground state.", "In our tests on five chlorides and bromides, the gap in r²SCAN with a U was up to 1.5 eV too narrow.", "r²SCAN+U can choose the wrong magnetic order, or give one to a crystal that really has none.", "With a U, an order of the d orbitals can distort a crystal far more than it really does."], "caution": "Some of these results are doubtful; see the notes after them.", "values": {"refractive_index_at_long_wavelengths": 1.73, "electronic_permittivity": 2.98, "refractive_index_at_589_nm": 1.76, "refractive_index_at_589_nm_by_polarisation": {"at 21° from a": 1.75, "along b": 1.76, "at 40° from c": 1.77}, "birefringence_at_long_wavelengths": 0.012, "birefringence_at_589_nm": 0.015, "abbe_number": 27, "onset_of_direct_absorption_at_1_per_μm_eV": 3.19, "onset_above_band_gap_eV": 0.34, "onset_of_direct_absorption_at_10_per_μm_eV": 4.3, "direct_absorption_at_589_nm_per_μm": 0, "efficiency_of_an_ideal_solar_cell_0.5_μm_thick_by_direct_absorption_percent": 1.7}, "structure": {"cell": {"a": 12.209, "b": 7.045, "c": 12.38, "beta": 109.17}, "sites": [["Rb", "4i", 0.1258, 0, 0.3775], ["Rb", "4i", 0.2916, 0, 0.8728], ["Li", "4i", 0.4132, 0, 0.2381], ["V", "2a", 0, 0, 0], ["V", "2d", 0, 0.5, 0.5], ["Cl", "4i", 0.1986, 0, 0.1208], ["Cl", "4i", 0.382, 0, 0.6219], ["Cl", "8j", 0.042, 0.2407, 0.8826], ["Cl", "8j", 0.1189, 0.2621, 0.6203]], "relaxed_in": "r²SCAN+U (U = 1 eV on V)", "starting_structure": "a calculated one from the Materials Cloud three-dimensional crystals database, as copied in the data set Massive Atomic Diversity"}, "ground_state": {"method": "r²SCAN+U", "program": "dft", "energy_above_hull_meV_per_atom": 0, "magnetic_order": "ferromagnetic", "kind_of_order_is_decided_in_this_method": false}, "notes_on_the_results": {"notes": ["Every transition is moved up by 1.48 eV, which makes the least direct gap 2.93 eV, as in HSE06. The band gap in HSE06 is 2.85 eV, and without phonons nothing is absorbed between the two.", "The transition across r²SCAN+U's least direct gap, at the zone-boundary point k = (1, 0, 0), is forbidden or nearly so: its Kane energy 2|p|²/m is under 0.01 eV. The first transition at that point whose mean Kane energy is 1 eV or more lies 2.60 eV higher.", "Some polarisation reaches 1 per μm at 3.17 eV, and each has done so by 3.36 eV. But they don't all reach it at once until 3.99 eV.", "Up to 10 eV, the mean ε₂, smoothed, has 6 peaks, of which the lowest in energy and the most prominent are 0.14 at 3.3 eV, 0.77 at 4.3 eV, 1.7 at 6.0 eV and 2.1 at 6.7 eV.", "Sunlight (AM1.5G) offers 2.7 mA/cm² above the band gap of 2.85 eV, of which a film 500 nm thick on a mirror, with no reflection at its front, absorbs 0.7 by direct transitions. With only the radiative loss of a perfect absorber with that gap, a film's efficiency would be 1.7%. That is as uncertain as the absorption near the edge.", "The shift exceeds the gap that it corrects, so the strength of the absorption near the edge is uncertain. Where that absorption is strong, the index is uncertain too, even at long wavelengths. In a magnet one shift for all transitions is crude, and those within an ion's own shell, which colour many such crystals, are missing.", "The remaining notes are on the crystal's structure and ground state.", "The crystal's structure is within 0.1 Å of space group R-3m.", "The crystal's relaxation began in space group R-3m with 20 atoms in the primitive cell, and didn't keep that symmetry.", "The magnetic order is undecided, since the lowest states are too close to rank with confidence. The spins lie 7.0 Å or more apart and hardly couple, so they would be paramagnetic at all but the lowest temperatures.", "The gap depends on the order: in r²SCAN+U and on the same k-points, another state, with opposed spins and no net moment, has a gap that is 0.10 eV wider."]}, "run_times": {"this_property": ["HSE06 single point with band energies (20 atoms, 15 k-points, bands at 6 k-points, spin-polarised): 84 s on 16 vCPUs (AMD EPYC).", "r²SCAN+U single point with independent-particle optics, 2 runs (20 atoms, 108 k-points, spin-polarised): 82 s (1 k-point for the optics, 40 empty bands) and 19 min (102 empty bands) on 16 vCPUs (AMD EPYC).", "Together these used 5.9 vCPU-hours."]}}